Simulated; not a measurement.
{"formula": "AgPdS4", "space_group": "C2/m", "property": "one free layer's structure and bands, and the energy to peel it off the crystal", "method": {"name": "r²SCAN+rVV10", "program": "dft", "known_error": "In our tests its exfoliation energies lay within the wide scatter of measurements for three crystals and 35% under the one measurement for a fourth, and of gapless layers only graphene has been compared, whose work function it put 0.3 eV too low."}, "notes": ["The layer's values leave out spin–orbit coupling.", "The shortest contact between the crystal's layers is S–S.", "The layer was relaxed with about 14 Å of vacuum between its images, keeping its symmetry, and wasn't tested for distortions or unstable vibrations.", "The space group and the ground state are the bulk crystal's, as are the sizes of the errors in the later notes, though their warnings about the method hold for the layer too."], "caution": "Some of these results are doubtful; see the notes after them.", "structure": {"free_layer": {"layer_group_in_its_standard_setting": "p112/m", "cell": {"a": 4.481, "b": 4.712, "gamma": 102.27}, "columns": ["element", "x", "y", "height_Å"], "atoms": [["Ag", 0.0, 0.0, 0.0], ["Pd", 0.5, 0.5, 0.0], ["S", 0.1915, 0.6629, -1.62], ["S", 0.8085, 0.3372, -1.62], ["S", 0.1915, 0.6629, 1.62], ["S", 0.8085, 0.3372, 1.62]], "relaxed_in": "r²SCAN+rVV10"}, "bulk_crystal": {"cell": {"a": 5.672, "b": 13.033, "c": 4.476, "beta": 125.59}, "sites": [["Ag", "2a", 0, 0, 0], ["Pd", "2b", 0, 0.5, 0], ["S", "8j", 0.1635, 0.3763, 0.4678]], "relaxed_in": "r²SCAN+rVV10", "starting_structure": "a calculated one from the Alexandria database"}}, "values": {"exfoliation_energy_meV_per_Å2": null, "layer_band_gap_eV": null, "layer_spacing_in_the_crystal_Å": 6.52, "shortest_contact_between_layers_Å": 3.4}, "ground_state": {"method": "r²SCAN+rVV10", "program": "dft", "energy_above_hull_meV_per_atom": 133, "magnetic_order": "none"}, "notes_on_the_results": {"notes": ["The state of the free layer is in doubt, since its cell was still changing at our limit on its steps. So the relaxed layer's figures are unreliable, and none is given as a value. Its structure is given as its runs left it.", "By an estimate from runs of rigid layers, the crystal would gain 8.3 meV/Å² by sliding its layers to another stacking."]}, "run_times": {"this_property": ["r²SCAN+rVV10 single point, 35 runs (6 atoms): from 12 s to 27 s (both of those: 1,560 k-points) on 16 vCPUs (AMD EPYC), summing to 13 min.", "r²SCAN+rVV10 single point, 2 runs (6 atoms, 156 k-points, cell with vacuum): 27 to 30 s each on 4 vCPUs (AMD EPYC).", "r²SCAN+rVV10 relaxation in a fixed cell, 12 runs (6 atoms, 156 k-points, cell with vacuum): from 8 s to 17 s (both of those: 4 steps) on 16 vCPUs (AMD EPYC), summing to 2.8 min.", "r²SCAN+rVV10 single point with band energies (6 atoms, 156 k-points, bands at 236 k-points, cell with vacuum): 15 s on 16 vCPUs (AMD EPYC).", "Together these used 4.2 vCPU-hours."]}}